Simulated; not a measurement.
{"formula": "K2GeAs2", "space_group": "Ibam", "property": "point defect", "of": {"defect": "C on As's site"}, "method": {"name": "HSE06 supercell at one k-point, with the atoms held where r²SCAN+rVV10 left them after a search in PBEsol, and corrected for its size", "program": "VASP 6.6.1, with our DFT code for the band gap and the permittivities, and pydefect 0.10.1 for the correction"}, "notes": ["Charges from +3 to −1 were calculated, in a supercell of 50 atoms whose images lie 12.3 Å apart. There, at one mean-value k-point, away from Γ, VASP relaxed 20 defect structures with PBEsol, and then, with r²SCAN+rVV10, the best at each charge that the defect held. A relaxation stops, often at its first step in the second functional, once it is predicted to gain under 4 meV more in the first or 8 meV in the second, and that gain is counted. One that runs out of steps may have up to 50 meV left. The size correction (after Kumagai and Oba) uses a static permittivity of 7.2 to 16.5 by axis."], "caution": "Some of these results are doubtful; see the notes after them.", "values": {"host_band_gap_eV": 1.57, "stable_charges": null, "transition_levels": [{"charges": "+2/0", "above_valence_band_eV": null, "below_conduction_band_eV": null}, {"charges": "0/-1", "above_valence_band_eV": 0.94, "below_conduction_band_eV": 0.63}]}, "structure": {"cell": {"a": 6.957, "b": 13.291, "c": 6.528}, "sites": [["K", "8j", 0.1662, 0.3575, 0], ["Ge", "4a", 0, 0, 0.25], ["As", "8j", 0.1736, 0.1039, 0]], "relaxed_in": "r²SCAN+rVV10", "starting_structure": "a measured one from the Crystallography Open Database"}, "ground_state": {"method": "r²SCAN+rVV10", "program": "our DFT code", "energy_above_hull_meV_per_atom": 0, "magnetic_order": "none"}, "notes_on_the_results": {"notes": ["VASP then ran HSE06 on five of the defect's structures and on the perfect cell, with the atoms held. Those are the states that were stable in r²SCAN or might become so, and the hybrid hasn't tested any other charge. The valence-band top is the perfect cell's highest level, moved by r²SCAN's step from its k-point to the true top, and the gap of 1.6 eV is HSE06's by our DFT code.", "At a charge of +1 it was run only without spin, between two states that have spin. So a lower state there may have been missed, and the level that skips it isn't settled.", "As the Fermi level rises through the gap, the defect's charge seems to go from +2 to 0, then −1. (+2/0) isn't settled, and came out 0.07 eV above the valence-band top and 1.51 eV below the conduction-band bottom. It takes more than one electron at once, but there the charge +1 lies 0.02 eV higher, so near that a negative U isn't shown. (0/−1) lies 0.94 eV above the valence-band top and 0.63 eV below the conduction-band bottom.", "Counting from the valence-band top, the study from r²SCAN+rVV10's energies, in the same gap, has (0/−1) at 0.87 eV.", "At a charge of −1, it has 2 Ge at 1.96 Å and 5 K at 3.13 to 3.50 Å, where As had 2 Ge at 2.46 Å and 5 K at 3.37 to 3.49 Å, and lies 0.3 Å off the site. At a charge of 0, with one unpaired electron and 64% of the atoms' spin on one C, it has 2 Ge at 2.01 Å and 5 K at 3.23 to 3.60 Å, where As had 2 Ge at 2.46 Å and 5 K at 3.37 to 3.49 Å, and lies 0.4 Å off the site. At a charge of +2, with one unpaired electron and 80% of the atoms' spin on one As and one C, it has 2 Ge at 1.88 Å, 1 As at 1.95 Å and 1 K at 2.95 Å, where As had 2 Ge at 2.46 Å and 5 K at 3.37 to 3.49 Å (of which 4 K are now 4.81 to 5.21 Å away), and lies 2.0 Å off the site.", "That near the valence-band top, and at so high a charge, (+2/0) may not lie in the gap at all, given the error of the correction for the cell's size.", "At a charge of +2 it has moved so far that it is really an interstitial beside a vacancy. Only the nearest neighbours are listed, so longer bonds may be left out.", "The remaining notes are on the crystal's structure and ground state.", "At its size, the gap in r²SCAN+rVV10 is typically 20 to 40% too narrow, by our tests, and can be under half the real one."], "on_the_method": {"known_error": "Only two deep acceptors' levels were checked, which were 0.06 and 0.13 eV deeper than measured."}}, "run_times": {"this_property": ["Our DFT code, r²SCAN single point, 2 runs (10 atoms): 6 s (32 k-points) and 16 s (128 k-points) on 4 vCPUs (AMD EPYC).", "Our DFT code, r²SCAN single point with band energies, 3 runs (10 atoms, 32 k-points): from 12 s (bands at 17 k-points) to 22 s (bands at 61 k-points) on 4 vCPUs (AMD EPYC), summing to 46 s.", "Our DFT code, HSE06 single point with band energies (10 atoms, 48 k-points, bands at 2 k-points): 22 min on 16 vCPUs (Intel Xeon).", "Our DFT code, r²SCAN single point with band energies (10 atoms, 75 k-points, bands at 4 k-points): 14 s on 4 vCPUs (Intel Xeon).", "Our DFT code, r²SCAN DFPT Γ-point phonons, permittivity and Born charges with their ground state (10 atoms, 75 k-points, further k-points of its own for the field's response): 53 s on 16 vCPUs (Intel Xeon).", "pydefect, finite-size charge corrections, 30 runs: 2 to 3 s each on 4 vCPUs, summing to 69 s.", "Its runs, timed or not, include those on the perfect crystal, and the semilocal search for the defect's structures."]}}